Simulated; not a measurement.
{"formula": "La4Sb2AsSe", "space_group": "P2/m", "property": "relaxed structure and formation energy", "method": {"name": "r²SCAN+rVV10", "program": "dft"}, "notes": ["A learned potential took the relaxation's first steps, and DFT finished it. No distortion of lower symmetry was looked for, except any that an order of spins or orbitals brings, so the crystal may be unstable against one.", "The values with spin–orbit coupling rest on a further run, with no atom moved. All the others leave it out.", "The hull is built from a list of measured and predicted phases of these elements, in the same method. Most of those were relaxed by a learned potential and then loosely by DFT, which in a few left the potential's cell as it was.", "The states at the Fermi level are averaged over about 0.1 eV.", "A label such as La1 counts that element's sites, in the structure's order.", "The formation energy is relative to double hcp La, rhombohedral Sb, grey As and trigonal Se.", "Our list of phases has no other structure of this formula, so none was compared."], "structure": {"cell": {"a": 7.748, "b": 4.478, "c": 7.75, "beta": 109.38}, "sites": [["La", "2m", 0.2422, 0, 0.7372], ["La", "2n", 0.2491, 0.5, 0.26], ["Sb", "1a", 0, 0, 0], ["Sb", "1e", 0.5, 0.5, 0], ["As", "1f", 0, 0.5, 0.5], ["Se", "1g", 0.5, 0, 0.5]], "relaxed_in": "r²SCAN+rVV10", "before_relaxation": {"source": "a calculated one from the Alexandria database", "space_group": "P2/m", "cell": {"a": 7.765, "b": 4.487, "c": 7.773, "beta": 109.41}, "sites": [["La", "2m", 0.2422, 0, 0.7369], ["La", "2n", 0.2495, 0.5, 0.2605], ["Sb", "1a", 0, 0, 0], ["Sb", "1e", 0.5, 0.5, 0], ["As", "1f", 0, 0.5, 0.5], ["Se", "1g", 0.5, 0, 0.5]]}}, "values": {"formation_energy_eV_per_atom": -1.801, "energy_above_hull_meV_per_atom": 17, "cohesive_energy_eV_per_atom": 5.34, "band_gap_eV": 0.0, "states_at_fermi_level_per_eV_per_atom": 0.28, "unenhanced_sommerfeld_coefficient_mJ_per_K2_per_mol_of_atoms": 0.67, "density_g_per_cm3": 6.24, "volume_Å3_per_atom": 31.71, "magnetic_order": "none", "formation_energy_with_spin_orbit_eV_per_atom": -1.804, "band_gap_with_spin_orbit_eV": 0.0, "states_at_fermi_level_with_spin_orbit_per_eV_per_atom": 0.29, "dimensions_of_bonding": 3, "is_polar": false, "nearest_neighbours_Å": {"La–As": 3.09, "La–Se": 3.13, "La–Sb": 3.2}, "neighbours": {"La1": "2 As at 3.10 Å, 1 Se at 3.13 Å and 3 Sb (1 at 3.20 and 2 at 3.23 Å)", "La2": "1 As at 3.09 Å, 2 Se at 3.14 Å and 3 Sb (2 at 3.20 and 1 at 3.23 Å)", "Sb1": "6 La at 3.20 Å [octahedron]", "Sb2": "6 La at 3.23 Å [octahedron]", "As": "6 La (2 at 3.09 and 4 at 3.10 Å) [AsLa₆ octahedron]", "Se": "6 La (2 at 3.13 and 4 at 3.14 Å) [SeLa₆ octahedron]"}, "lowest_mixture_of_other_formulas": [{"formula": "La6Sb5Se", "space_group": "C2/m", "share_of_atoms": 0.6, "formation_energy_eV_per_atom": -1.66, "structure_is_from": "Alexandria"}, {"formula": "La3As2Se", "space_group": "Immm", "share_of_atoms": 0.3, "formation_energy_eV_per_atom": -2.037, "structure_is_from": "Alexandria"}, {"formula": "La2AsSe", "space_group": "R-3m", "share_of_atoms": 0.1, "formation_energy_eV_per_atom": -2.109, "structure_is_by_analogy": true}], "energy_above_that_mixture_meV_per_atom": 17}, "notes_on_the_results": {"notes": ["Through its 2 As and 1 Se, La1 shares edges with 3 La, and corners with 9 La (La–As/Se–La 91 to 180°). Through its 1 As and 2 Se, La2 shares edges with 3 La, and corners with 9 La (La–As/Se–La 91 to 180°). That count leaves out Sb.", "No lower state came from starting with parallel spins."], "on_the_method": {"known_error": "On compounds with a large volume per atom in our tests, it missed measured formation enthalpies by 0.06 eV per atom and volumes by 1.7% on average. Its competing phases and elements may have used any of our builds. Put on one zero, their energies agreed within 0.13 meV per atom in nine of ten, but about one magnetic run in fifty ended in another state."}}, "run_times": {"relaxation_and_ground_state": ["The learned potential PET-MAD, first guess at the structure, which DFT may not use (8 atoms): 12 s on 4 vCPUs (AMD EPYC).", "r²SCAN+rVV10 single point, 2 runs (8 atoms): 13 s (120 k-points, light settings) and 20 s (32 k-points, spin-polarised) on 4 vCPUs (AMD EPYC).", "r²SCAN+rVV10 single point, 3 runs (8 atoms): from 10 s (120 k-points, spin-polarised, light settings) to 12 s (336 k-points) on 16 vCPUs (AMD EPYC), summing to 32 s.", "r²SCAN+rVV10 relaxation (8 atoms, 144 k-points, 4 steps): 11 s on 16 vCPUs (AMD EPYC).", "r²SCAN+rVV10 single point with band energies (8 atoms, 180 k-points, bands at 265 k-points): 16 s on 16 vCPUs (AMD EPYC).", "r²SCAN+rVV10 single point with density of states (8 atoms, 80 k-points, 640-point k-mesh for the density of states): 11 s on 16 vCPUs (AMD EPYC).", "r²SCAN+rVV10+SOC single point with density of states (8 atoms, 80 k-points, 640-point k-mesh for the density of states): 50 s on 16 vCPUs (AMD EPYC).", "Together these used 35 vCPU-minutes."]}}